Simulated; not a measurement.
{"formula": "Sr3IrO6", "space_group": "R-3", "property": "phonon spectrum", "method": {"name": "harmonic phonons by finite displacements in r²SCAN", "program": "The DFT code for the forces and phonopy 4.13 for the interpolation, with our own scripts for the force constants and sums", "known_error": "In our tests of r²SCAN on magnetic insulators, mostly with a U, the highest optical frequency at Γ, without any longitudinal shift, was typically 1% from the measured one and at worst 35% (17 crystals), and the entropy, which lacks the spins' part, up to 22% too low (4)."}, "notes": ["The force constants are from frozen waves at 4 distinct wavevectors, on a superlattice that is at least 13 Å across.", "The LO–TO splitting is from Born charges and ε∞ found by perturbation theory with PBEsol+U, on the crystal as relaxed in PBEsol+U, with a U of 2.5 eV on Ir, so the longitudinal modes and the highest frequency are less sure than the rest.", "The sums over the modes are given whether or not the crystal survives to each temperature, and leave out anharmonicity, thermal expansion and the spins' part.", "The forces are those of its calculated ferrimagnetic order at 0 K.", "An instability between the calculated wavevectors could be missed, as could a weak one to a uniform strain.", "The Debye temperature is that of a Debye spectrum with the same mean frequency, and can lie far from the usual one, which rests on the sound waves.", "Wavevectors q are in the reciprocal axes of the conventional cell.", "The values leave out spin–orbit coupling.", "The remaining notes are on the crystal's structure and ground state.", "With spin–orbit coupling a gap in r²SCAN is usually too narrow, so it needn't be nearer the real one than the gap without.", "The magnetic orders were compared without spin–orbit coupling, which is strong on Ir, and can change which is lowest.", "r²SCAN can choose the wrong magnetic order, or give one to a crystal that really has none."], "caution": "Some of these results are doubtful; see the notes after them.", "values": {"has_imaginary_modes": false, "highest_frequency_cm-1": 703, "optical_frequencies_at_gamma_cm-1": [86, 91, 91, 115, 115, 118, 122, 122, 130, 131, 149, 149, 164, 171, 171, 175, 184, 184, 184, 184, 190, 215, 215, 230, 230, 231, 292, 299, 299, 321, 321, 330, 352, 364, 372, 377, 377, 381, 387, 387, 391, 423, 423, 423, 423, 527, 527, 527, 533, 533, 544, 566, 566, 581, 581, 683, 703], "frequencies_at_zone_boundary_cm-1": {"q = (1/2, 0, 1/2)": [53, 57, 63, 69, 90, 102, 107, 112, 116, 118, 124, 130, 133, 138, 146, 146, 163, 169, 171, 181, 184, 190, 196, 204, 213, 222, 224, 230, 231, 288, 300, 308, 309, 317, 334, 361, 365, 366, 377, 381, 383, 385, 399, 412, 420, 424, 425, 435, 520, 521, 533, 533, 552, 556, 560, 566, 632, 647, 686, 699], "q = (0, 1/2, 1)": [64, 70, 78, 78, 81, 86, 104, 108, 115, 115, 125, 134, 138, 143, 152, 154, 158, 165, 172, 174, 178, 182, 189, 202, 216, 217, 225, 227, 234, 287, 296, 300, 309, 316, 334, 355, 364, 372, 375, 381, 384, 391, 396, 411, 419, 428, 429, 435, 522, 522, 526, 541, 546, 560, 567, 577, 636, 653, 686, 700], "q = (0, 0, 3/2)": [73, 73, 79, 79, 86, 106, 108, 108, 117, 119, 119, 128, 129, 129, 155, 155, 157, 167, 167, 176, 182, 182, 183, 195, 218, 218, 225, 225, 230, 285, 300, 300, 306, 306, 345, 354, 364, 371, 380, 380, 381, 381, 390, 410, 428, 428, 432, 432, 517, 517, 535, 535, 558, 601, 601, 614, 614, 623, 687, 699]}, "dispersion_cm-1": {"(ζ, 0, 0)": {"ζ = 0": [0, 0, 0, 86, 91, 92, 115, 116, 118, 122, 122, 130, 131, 149, 149, 164, 171, 175, 177, 184, 184, 184, 190, 204, 215, 215, 230, 230, 231, 292, 299, 299, 321, 321, 330, 352, 364, 372, 377, 381, 387, 387, 391, 413, 423, 423, 423, 431, 527, 527, 527, 533, 544, 559, 566, 581, 581, 636, 683, 703], "ζ = 3/4*": [63, 67, 72, 83, 88, 93, 106, 109, 116, 119, 126, 129, 134, 140, 146, 147, 158, 165, 170, 177, 183, 189, 194, 198, 215, 220, 225, 227, 230, 286, 299, 302, 309, 313, 337, 358, 366, 371, 377, 378, 383, 387, 396, 407, 423, 426, 431, 433, 515, 521, 533, 534, 542, 562, 584, 591, 632, 640, 686, 699], "ζ = 3/2": [64, 70, 78, 78, 81, 86, 104, 108, 115, 115, 125, 134, 138, 143, 152, 154, 158, 165, 172, 174, 178, 182, 189, 202, 216, 217, 225, 227, 234, 287, 296, 300, 309, 316, 334, 355, 364, 372, 375, 381, 384, 391, 396, 411, 419, 428, 429, 435, 522, 522, 526, 541, 546, 560, 567, 577, 636, 653, 686, 700]}, "(ζ, ζ, 0)": {"ζ = 0": [0, 0, 0, 86, 91, 92, 115, 116, 118, 122, 122, 130, 131, 149, 149, 164, 171, 175, 177, 184, 184, 184, 190, 204, 215, 215, 230, 230, 231, 292, 299, 299, 321, 321, 330, 352, 364, 372, 377, 381, 387, 387, 391, 413, 423, 423, 423, 431, 527, 527, 527, 533, 544, 559, 566, 581, 581, 636, 683, 703], "ζ = 1/3*": [52, 62, 77, 84, 89, 96, 101, 109, 113, 118, 125, 130, 132, 140, 149, 152, 164, 165, 172, 174, 185, 190, 194, 199, 215, 217, 226, 228, 232, 287, 298, 303, 309, 318, 334, 354, 365, 372, 374, 379, 383, 390, 400, 410, 418, 427, 428, 434, 518, 523, 527, 542, 547, 556, 560, 585, 625, 649, 688, 699], "ζ = 1/2": [64, 70, 78, 78, 81, 86, 104, 108, 115, 115, 125, 134, 138, 143, 152, 154, 158, 165, 172, 174, 178, 182, 189, 202, 216, 217, 225, 227, 234, 287, 296, 300, 309, 316, 334, 355, 364, 372, 375, 381, 384, 391, 396, 411, 419, 428, 429, 435, 522, 522, 526, 541, 546, 560, 567, 577, 636, 653, 686, 700]}, "(0, 0, ζ)": {"ζ = 0": [0, 0, 0, 87, 91, 91, 115, 115, 118, 122, 122, 130, 131, 149, 149, 171, 171, 174, 175, 184, 184, 184, 184, 208, 215, 215, 230, 230, 231, 292, 299, 299, 321, 321, 331, 362, 372, 377, 377, 379, 381, 387, 387, 404, 423, 423, 423, 423, 527, 527, 530, 533, 533, 566, 566, 581, 581, 646, 683, 703], "ζ = 3/4*": [46, 46, 73, 88, 90, 90, 105, 105, 115, 123, 123, 132, 137, 137, 137, 163, 163, 165, 165, 173, 189, 192, 192, 200, 220, 220, 225, 225, 231, 287, 303, 303, 311, 311, 334, 363, 368, 376, 378, 378, 384, 384, 392, 404, 422, 422, 431, 431, 517, 517, 530, 537, 537, 564, 564, 615, 615, 642, 683, 702], "ζ = 3/2": [73, 73, 79, 79, 86, 106, 108, 108, 117, 119, 119, 128, 129, 129, 155, 155, 157, 167, 167, 176, 182, 182, 183, 195, 218, 218, 225, 225, 230, 285, 300, 300, 306, 306, 345, 354, 364, 371, 380, 380, 381, 381, 390, 410, 428, 428, 432, 432, 517, 517, 535, 535, 558, 601, 601, 614, 614, 623, 687, 699]}}, "density_of_states": {"bin_width_cm-1": 40, "percent_of_modes": [1, 5, 10, 11, 12, 9, 0, 8, 3, 12, 8, 0, 2, 8, 3, 2, 1, 3]}, "mean_frequency_cm-1": 305, "mean_frequency_by_element_cm-1": {"Sr": 147, "Ir": 196, "O": 402}, "debye_temperature_of_the_mean_frequency_K": 585, "widest_gap_cm-1": 80, "branch_groups": [{"branches": 29, "range_cm-1": [0, 234], "kinetic_energy_percent": {"Sr": 60, "O": 24, "Ir": 16}}, {"branches": 5, "range_cm-1": [284, 321], "kinetic_energy_percent": {"O": 95}}, {"branches": 1, "range_cm-1": [330, 345], "kinetic_energy_percent": {"O": 95}}, {"branches": 13, "range_cm-1": [352, 435], "kinetic_energy_percent": {"O": 93}}, {"branches": 10, "range_cm-1": [515, 653], "kinetic_energy_percent": {"O": 94}}, {"branches": 1, "range_cm-1": [683, 689], "kinetic_energy_percent": {"O": 99}}, {"branches": 1, "range_cm-1": [699, 703], "kinetic_energy_percent": {"O": 100}}], "zero_point_energy_meV_per_atom": 56.7, "vibrational_free_energy_meV_per_atom": {"50 K": 56, "100 K": 54, "200 K": 43, "298 K": 23, "600 K": -75, "1000 K": -263}, "vibrational_entropy_J_per_K_mol_atoms": {"50 K": 1.9, "100 K": 6.4, "200 K": 15.6, "298 K": 23.0, "600 K": 38.5, "1000 K": 50.8}, "isochoric_heat_capacity_J_per_K_mol_atoms": {"50 K": 3.9, "100 K": 9.6, "200 K": 16.8, "298 K": 20.3, "600 K": 23.6, "1000 K": 24.4}, "isochoric_specific_heat_at_298_K_J_per_g_K": 0.368, "mean_on_site_force_constant_N_per_m": {"Sr": 130, "Ir": 701, "O": 174}, "rms_displacement_along_one_axis_at_298_K_Å": null, "rms_displacement_along_one_axis_at_0_K_Å": {"Sr": 0.04, "Ir": 0.027, "O": 0.058}, "rms_displacement_by_axis_at_298_K_Å": null}, "structure": {"cell": {"a": 9.841, "c": 11.389}, "sites": [["Sr", "18f", 0.0409, 0.27, 0.2039], ["Ir", "3a", 0, 0, 0], ["Ir", "3b", 0, 0, 0.5], ["O", "18f", 0.0261, 0.1724, 0.9014], ["O", "18f", 0.0255, 0.1768, 0.4059]], "relaxed_in": "r²SCAN", "starting_structure": "a calculated one from the Alexandria database"}, "ground_state": {"method": "r²SCAN", "program": "dft", "energy_above_hull_meV_per_atom": 38, "magnetic_order": "ferrimagnetic"}, "notes_on_the_results": {"notes": ["The optical frequencies at Γ are without the shift of the longitudinal modes, which takes none above the highest.", "The zone's boundary is listed only where a wave doubles the cell. The softest mode there has 52% of its kinetic energy on Sr, 33% on Ir and 15% on O.", "In the interpolation, a few waves near zero frequency give 22% of the atoms' mass-weighted mean square displacement when warm. So the displacements at 298 K are unsettled and may be far off, and those at 0 K and the sums at 50 to 200 K are less sure than the rest.", "The dispersion's lines are in the reciprocal axes of the conventional cell, and run from Γ up to the wave that doubles the primitive cell. A point with * is interpolated, which is least sure for the lowest branches, and can make a real mode imaginary. At ζ = 0 the longitudinal modes have their shift for that direction. Here the interpolation may well make the lowest modes too soft.", "The remaining notes are on the crystal's structure and ground state.", "The crystal lies 38 meV per atom above another structure of this formula, one built by analogy with a form of Sr₃WO₆, in space group P1.", "Its opposed Ir moments are equal, as in an antiferromagnet, and it counts as ferrimagnetic only because no symmetry relates their sites.", "Without a U, the gap in r²SCAN of a compound with moments on an open d shell can be several times too narrow."]}, "run_times": {"this_property": ["r²SCAN single point, 96 runs (spin-polarised): from 22 s (20 atoms, 6×6×6 k-mesh) to 3.3 min (40 atoms, 108 k-points) on 16 vCPUs (AMD EPYC), summing to 3.5 h.", "PBEsol+U single point (20 atoms, 32 k-points, spin-polarised): 19 s on 4 vCPUs (AMD EPYC).", "PBEsol+U single point (20 atoms, 128 k-points, spin-polarised): 13 s on 16 vCPUs (AMD EPYC).", "PBEsol+U relaxation (20 atoms, 54 k-points, spin-polarised, 5 steps): 13 s on 16 vCPUs (AMD EPYC).", "PBEsol+U single point with band energies, 2 runs (20 atoms, 128 k-points, spin-polarised): 15 s (bands at 20 k-points) and 21 s (bands at 78 k-points) on 16 vCPUs (AMD EPYC).", "PBEsol+U DFPT permittivity and Born charges with their ground state (20 atoms, 81 k-points, 100-point k-mesh for the field's response in a reduced basis, spin-polarised): 4.6 min on 16 vCPUs (AMD EPYC).", "phonopy, phonon spectrum and thermal properties from given force constants (20 atoms): 4 s on 4 vCPUs (AMD EPYC).", "phonopy, phonon density of states from given force constants (20 atoms): 2 s on 4 vCPUs (AMD EPYC).", "phonopy, phonon dispersion from given force constants (20 atoms): 2 s on 4 vCPUs (AMD EPYC).", "Together these used 58 vCPU-hours."]}}